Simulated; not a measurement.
{"formula": "RbI", "space_group": "Fm-3m", "property": "the elastic constants, and the bulk, shear and Young's moduli", "method": {"name": "small strains, starting from the crystal as relaxed in revTPSS", "program": "VASP 6.6.1", "run_in": "revTPSS", "as_run": ["VASP strained the relaxed crystal, in revTPSS."], "in_general": "The cell is strained slightly along each independent direction, its atoms are relaxed, and the elastic constants are read from the stresses, in the ground state's own method and magnetic order. The moduli are Hill's means for a dense polycrystal at 0 K. They say how a perfect crystal gives at first, and nothing of when it yields or breaks. Our DFT code, VASP or ABINIT gives the forces and stresses, and our own scripts fit the constants to them. Outside our DFT code they also relax the atoms, and they correct VASP's stress for its cutoff."}, "notes": ["VASP strained the relaxed crystal, in revTPSS."], "caution": "Some of these results are doubtful; see the notes after them.", "values": {"bulk_modulus_in_GPa": 9, "shear_modulus_in_GPa": 5, "Young's_modulus_in_GPa": 12}, "structure": {"cell": {"a": 7.478}, "sites": [["Rb", "4a", 0, 0, 0], ["I", "4b", 0.5, 0.5, 0.5]], "relaxed_in": "revTPSS", "starting_structure": "a measured one from the Crystallography Open Database"}, "notes_on_the_results": {"notes": ["Elastic constants in GPa (atoms relaxed under strains of about 1%): C₁₁ = 21.6, C₁₂ = 2.7, C₄₄ = 2.9.", "A polycrystal, by Hill's mean: bulk modulus 9.0 GPa, shear modulus 4.8 GPa, Young's modulus 12.1 GPa, Poisson's ratio 0.28. The crystal is so anisotropic that the mean is only a rough guide, since Reuss's and Voigt's bounds put the shear modulus between 4.0 and 5.5 GPa."]}, "run_times": {"this_calculation": ["The learned potential PET-OMat, finite-difference Hessian to precondition DFT's relaxation, 2 runs (2 atoms): 1 s each on 4 vCPUs (AMD EPYC).", "VASP, revTPSS relaxation in a fixed cell for the elastic constants, 2 runs (2 atoms, 6×6×6 k-mesh, 1 step): 64 to 65 s each on 4 vCPUs (AMD EPYC).", "Together these used 8.7 vCPU-minutes."]}}